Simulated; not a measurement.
{"formula": "Rh2AsO6", "space_group": "Pnnm", "property": "magnetocrystalline anisotropy and orbital moments", "method": {"name": "r²SCAN with spin–orbit coupling, by second variation with a local stand-in for r²SCAN's exchange–correlation kernel in the spins' response", "program": "dft", "known_error": "On 20 ferromagnetic metals in our tests, given their measured structures and orders, it had the measured easy direction for 15 and the anisotropy constant within a factor of two for 10, but another order can reverse its sign."}, "notes": ["These values belong to the calculated collinear order, which may well not be the real one, and another order would have others.", "The finest k-mesh has 1,728 points, with 110 empty bands and a smearing of 0.1 eV.", "An element's sites are numbered as they come in the structure.", "The remaining notes are on the crystal's structure and ground state.", "Without a U, r²SCAN can turn an insulating oxide or halide with moments into a metal.", "r²SCAN can give a metal moments that are too large, or that the real one lacks, and can choose the wrong order."], "caution": "The crystal's structure or ground state is in some doubt; see the notes after the results.", "structure": {"cell": {"a": 4.44, "b": 5.031, "c": 8.408}, "sites": [["Rh", "4e", 0, 0, 0.181], ["As", "2c", 0, 0.5, 0], ["O", "4g", 0.2131, 0.1849, 0], ["O", "8h", 0.2322, 0.6629, 0.1557]], "relaxed_in": "r²SCAN", "starting_structure": "a calculated one from the Alexandria database"}, "values": {"anisotropy_constant_MJ_per_m3": null}, "ground_state": {"method": "r²SCAN", "program": "dft", "energy_above_hull_meV_per_atom": 13, "magnetic_order": "ferromagnetic", "kind_of_order_is_decided_in_this_method": false}, "notes_on_the_results": {"notes": ["None of the figures below is given as a value, since it is an oxide or a halide that comes out as a metal, which is often false and then spoils the anisotropy.", "Spin–orbit coupling is added to the collinear state by second variation. In r²SCAN the spin moments within atomic spheres are Rh 0.23, O2 0.09 μB. The net spin moment gives μ₀M = 0.12 T.", "The easiest direction comes out as c. Spins along b cost 0.065 meV per magnetic atom more, and along a, the hardest, 0.129. The barrier between the first two is K = 0.222 MJ/m³, to within about 0.215 from the k-points and their smearing.", "Orbital moments within atomic spheres, in second variation, with the spins along c and then along b, and positive where parallel to the atom's spin: Rh 0.026 and 0.050; O2 0.004 and 0.004 μB.", "The remaining notes are on the crystal's structure and ground state.", "Another structure of this formula, one from Alexandria in space group P4_2/mnm, lies 13 meV per atom below the crystal.", "The magnetic order is undecided, since the lowest states are too close to rank with confidence."]}, "run_times": {"this_property": ["r²SCAN single point with force-theorem magnetic anisotropy, 2 runs (18 atoms, 216 k-points, spin-polarised): 64 s and 2.3 min (1,728-point k-mesh for the non-self-consistent bands) on 16 vCPUs (AMD EPYC).", "pymatgen, Ewald sums of magnetic dipoles: 2 s on 4 vCPUs (AMD EPYC).", "Together these used 53 vCPU-minutes."]}}